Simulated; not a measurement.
{"formula": "CuPd2Te4", "space_group": "C2/m", "property": "plasma frequency and Fermi velocity", "method": {"name": "r²SCAN", "program": "The DFT code and BoltzTraP2 26.3.1", "known_error": "In our tests on 28 metals, its plasma frequencies missed the measured ones by 13% in the median and were mostly too high, most of all in the magnets Fe and FeSn, at 1.7 and 2.6 times the measured."}, "notes": ["BoltzTraP2 interpolated the bands from 2684 irreducible k-points. The sums over the Fermi surface are at 300 K, without spin–orbit coupling. The plasma frequency is Drude's, unscreened. All electrons are taken to have one mean free path λ, which isn't calculated. Correlations that make electrons heavier are left out."], "structure": {"cell": {"a": 13.003, "b": 4.154, "c": 7.16, "beta": 123.28}, "sites": [["Cu", "2a", 0, 0, 0], ["Pd", "4i", 0.2494, 0, 0.2417], ["Te", "4i", 0.1218, 0, 0.779], ["Te", "4i", 0.3759, 0, 0.7046]], "relaxed_in": "r²SCAN", "starting_structure": "a calculated one from the Alexandria database"}, "values": {"plasma_frequency_eV": 5.06, "rms_fermi_velocity_1e5_m_per_s": 6.28, "resistivity_times_mean_free_path_1e-16_ohm_m2": 13.0, "lowest_plasma_frequency_eV": 4.78, "highest_plasma_frequency_eV": 5.42, "resistivity_times_mean_free_path_along_best_axis_1e-16_ohm_m2": 11.5, "resistivity_times_mean_free_path_along_worst_axis_1e-16_ohm_m2": 14.5}, "ground_state": {"method": "r²SCAN", "program": "dft", "energy_above_hull_meV_per_atom": 49, "magnetic_order": "none"}, "notes_on_the_results": {"notes": ["The plasma frequency is 5.42 eV at 14° from the normal to the ab plane, 4.95 along b and 4.78 at 14° from a, with a root mean square of 5.06. On their own k-mesh, these sums have 0.57 states per eV and atom at the Fermi level.", "The resistivity times λ is 11.5 × 10⁻¹⁶ Ω m² at 18° from the normal to the ab plane, 13.1 along b and 14.5 at 18° from a, with a harmonic mean of 13.0."]}, "run_times": {"this_property": ["r²SCAN single point with band energies, 8 runs (7 atoms, 288 k-points): from 9 s (bands at 144 k-points) to 28 s (bands at 1,342 k-points) on 16 vCPUs (AMD EPYC), summing to 2.5 min.", "BoltzTraP2, band interpolation and Boltzmann transport, 4 runs (7 atoms, 6 bands): from 7 s (144 irreducible k-points) to 43 s (2,684 irreducible k-points) on 4 vCPUs (AMD EPYC), summing to 72 s.", "Together these used 44 vCPU-minutes."]}}